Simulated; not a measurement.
{"material": "amorphous C₇₄H₂₆ at 1.792 g/cm³", "nominal_atomic_percent": {"C": 74.0, "H": 26.0}, "how_its_cells_were_made": "Learned potentials (NEPs) cooled 6 melts of about 123 atoms (starting temperature 4000 K) at 140 to 560 K/ps, at the stated density. Of several coolings of each, the amorphous one of lowest energy was annealed by the learned potential PET-MAD. The amorphous ones were 6 from NEP89. VASP, in r²SCAN+rVV10 without spin, then relaxed each glass's atoms at 0 K. Springs hindered gas molecules from forming while it was hot. The density is an input. So fast a quench leaves far more dangling bonds than a real film has, and the composition may really crystallise or unmix.", "cell": "Number 5 of 6. One cell's values scatter about the glass's.", "atoms_in_the_cell": {"C": 91, "H": 32}, "structure": {"method": "A learned potential's quench, last relaxed in r²SCAN+rVV10 by our DFT code.", "cubic_cell_side_angstrom": 10.14, "positions_angstrom": {"C": [[1.5, 2.04, 4.86], [5.08, 8.86, 2.24], [6.87, 1.96, 1.4], [6.49, 8.66, 7.08], [1.41, 1.1, 2.57], [3.16, 0.46, 4.09], [1.0, 3.94, 8.11], [1.12, 7.48, 1.11], [7.93, 5.62, 9.22], [1.39, 6.73, 7.51], [5.55, 5.42, 1.96], [8.71, 4.48, 8.71], [7.31, 2.05, 5.2], [3.23, 4.18, 9.3], [6.63, 7.43, 0.75], [5.98, 4.03, 2.2], [2.31, 4.63, 8.35], [0.54, 0.03, 9.12], [9.51, 4.85, 6.26], [4.32, 0.92, 6.89], [8.47, 0.79, 2.81], [2.56, 1.16, 5.17], [3.37, 2.83, 9.7], [0.94, 2.92, 5.86], [7.16, 6.58, 3.92], [4.53, 9.76, 1.27], [4.6, 8.63, 3.59], [1.19, 0.4, 0.23], [4.99, 7.03, 8.27], [9.82, 4.01, 4.02], [5.03, 4.14, 4.37], [3.72, 6.51, 8.81], [6.15, 6.06, 0.64], [3.97, 5.34, 9.81], [6.82, 2.37, 3.85], [7.61, 2.41, 7.68], [3.03, 1.13, 6.59], [2.68, 0.58, 2.7], [9.02, 5.04, 3.49], [9.88, 4.84, 7.73], [6.85, 5.15, 9.95], [2.62, 5.97, 7.89], [6.38, 3.22, 1.08], [0.07, 0.08, 6.66], [1.31, 2.8, 7.19], [2.56, 0.71, 0.16], [9.01, 0.79, 6.53], [8.22, 6.97, 6.55], [0.54, 0.64, 1.49], [0.41, 3.26, 3.08], [3.35, 0.32, 1.39], [5.2, 7.38, 4.13], [8.67, 5.87, 5.74], [0.07, 6.33, 8.07], [10.07, 3.88, 5.41], [7.49, 7.89, 9.93], [6.02, 7.88, 1.96], [7.68, 3.26, 8.91], [1.21, 8.27, 5.53], [7.16, 7.75, 6.14], [0.37, 9.35, 5.54], [0.91, 0.4, 7.87], [5.88, 3.64, 6.64], [5.95, 6.68, 2.94], [6.65, 3.79, 9.91], [8.88, 0.42, 4.13], [0.81, 3.9, 1.9], [6.64, 7.66, 4.75], [0.34, 5.18, 1.61], [8.19, 5.8, 4.36], [2.02, 7.77, 6.63], [2.35, 6.31, 6.47], [5.45, 8.07, 7.63], [6.92, 2.75, 6.45], [9.34, 5.61, 2.27], [2.77, 1.68, 9.19], [4.71, 5.68, 0.78], [8.5, 1.41, 7.69], [8.34, 1.08, 5.29], [7.31, 1.64, 2.7], [2.03, 1.52, 7.74], [8.99, 7.25, 7.85], [1.04, 2.07, 3.54], [8.93, 3.31, 9.69], [3.92, 9.45, 4.41], [5.98, 3.5, 3.51], [9.28, 0.55, 1.66], [8.11, 6.97, 9.03], [1.19, 6.15, 0.95], [4.96, 4.17, 5.73], [9.8, 9.57, 4.32]], "H": [[3.26, 7.31, 9.39], [9.33, 8.29, 7.81], [0.34, 7.96, 1.68], [8.86, 6.54, 2.0], [5.71, 3.93, 7.67], [8.84, 3.49, 0.61], [4.97, 9.7, 0.27], [4.25, 4.67, 3.85], [10.08, 8.94, 3.48], [5.85, 6.48, 8.64], [0.81, 3.54, 9.1], [6.91, 8.63, 4.3], [7.76, 8.95, 9.87], [3.86, 9.13, 5.44], [1.86, 8.12, 0.66], [1.22, 7.68, 4.62], [5.05, 0.75, 6.11], [1.63, 3.46, 1.32], [2.21, 5.68, 5.6], [8.75, 0.47, 0.71], [4.14, 4.72, 6.17], [9.83, 9.51, 9.23], [8.94, 1.14, 8.63], [2.75, 8.44, 7.09], [2.02, 5.75, 0.41], [9.72, 2.62, 9.45], [0.23, 6.38, 9.14], [7.17, 1.33, 0.58], [4.57, 6.78, 4.78], [6.93, 9.58, 7.45], [4.7, 0.96, 7.9], [3.89, 2.68, 0.51]]}}, "density": {"method": "It's an input.", "g_per_cm3": 1.79}, "pressure": {"method": "The static pressure at that density, in r²SCAN+rVV10 by our DFT code.", "known_error": "It was within 1.5 GPa of VASP's in 19 films. It depends on the quench, and isn't a prediction of a deposited film's stress.", "gpa": 0.0}, "thermal_conductivity": {"method": "Calculated by the harmonic theory of Allen and Feldman, in r²SCAN+rVV10 without spin, by our plane-wave PAW DFT code. That relaxed the cell's atoms again at its volume, to 0.003 eV/Å, and found its force constants by perturbation theory, at 500 eV and the k-point (¼, ¼, ¼). They were interpolated to 4×4×4 wavevectors. The long-ranged forces of the Born charges are left out in this cell, where the filled and empty levels at that k-point, which may be a defect's, lie within 0.5 eV, and the levels there are smeared by 0.05 eV. A mode's diffusivity sums its couplings to the others by the heat flux, and we gave that sum's delta function a Gaussian's standard deviation of 2.5 meV, which is four spacings of the lower half of the modes. The modes have Bose–Einstein statistics, and the structure is frozen at every temperature. Anharmonicity, the long free paths of sound waves, any electrons' heat and a film's interfaces are left out.", "known_error": "It failed its check, and can read far too low. For 17 films of silicon nitride, silicon and carbon at room temperature, it gave a median 0.7 of the measured value, and 0.4 to 1.0 for eight in ten. It told them apart no better than one constant does. Hydrogenated silicon came out at a third of the measured value, and a bulk diamond-like carbon at under a tenth. Three carbon films read 0.8 to 1.5 at room temperature, and 0.4 to 0.9 at 100 K.", "at_300_k_w_per_m_k": 1.0, "along_x_y_and_z_at_300_k_w_per_m_k": [0.885, 0.804, 1.31], "by_temperature_w_per_m_k": {"100 K": 0.322, "150 K": 0.523, "200 K": 0.707, "250 K": 0.866, "300 K": 1.0, "400 K": 1.2, "500 K": 1.33, "600 K": 1.43}}, "run_times": ["r²SCAN+rVV10 relaxation, perturbation theory and Allen–Feldman sums in our DFT code (123 atoms): 550 s on 16 vCPUs (AMD EPYC)."]}